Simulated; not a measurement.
{"formula": "LuVO4", "space_group": "I4_1/amd", "property": "point defect", "of": {"defect": "interstitial V"}, "method": {"name": "r²SCAN supercell at one k-point, searched from several starting structures in PBEsol, corrected for its size, and set against HSE06's band edges", "program": "VASP 6.6.1, with our DFT code for the band edges and the permittivity, and pydefect 0.10.1 for the correction", "known_error": "This sort of defect wasn't checked systematically, but donors' levels deeper than 0.1 eV were 0.4 eV from measured ones on average, and anion vacancies' 0.6 eV; formation energies were 0.5 eV off for Schottky and Frenkel pairs, nearly all in halides, and a like calculation of neutral oxygen vacancies was 0.8 eV off."}, "notes": ["Charges from +5 to −1 were calculated, in a supercell of 72 atoms whose images lie 9.9 Å apart. There, at one mean-value k-point, away from Γ, VASP relaxed 34 defect structures with PBEsol, and then, with r²SCAN, the best at each charge that the defect held. A relaxation stops, often at its first step in the second functional, once it is predicted to gain under 4 meV more in the first or 8 meV in the second, and that gain is counted. One that runs out of steps may have up to 50 meV left. The size correction (after Kumagai and Oba) uses a static permittivity of 9.4 to 16.0 by axis.", "The remaining notes are on the crystal's structure and ground state.", "In our tests on thirteen oxides of pentavalent V, the gap in r²SCAN was from 13% narrower than the measured one to 30% wider, and more often wider."], "caution": "Some of these results are doubtful; see the notes after them.", "values": {"host_band_gap_eV": 4.48, "stable_charges": null, "transition_levels": [{"charges": "+5/+4", "above_valence_band_eV": 0.7, "below_conduction_band_eV": 3.78}, {"charges": "+4/+3", "above_valence_band_eV": 1.15, "below_conduction_band_eV": 3.33}, {"charges": "+3/+2", "above_valence_band_eV": 2.1, "below_conduction_band_eV": 2.38}, {"charges": "+2/+1", "above_valence_band_eV": 3.33, "below_conduction_band_eV": 1.14}, {"charges": "+1/0", "above_valence_band_eV": null, "below_conduction_band_eV": null}], "formation_energy_with_fermi_level_at_valence_band_top_eV": {"+5": -8.78, "+4": -8.08, "+3": -6.93, "+2": -4.82, "+1": -1.49, "0": null}, "formation_energy_with_fermi_level_in_mid_gap_eV": -0.34, "growth_for_these_energies": {"favours_the_defect": "most", "chemical_potentials_from_elements_at_0_K_eV": {"V": -1.92}, "in_equilibrium_with": ["solid V₂O₃ from the Materials Project", "solid LuVO₃ from the Materials Project"]}, "opposite_growth": {"chemical_potentials_from_elements_at_0_K_eV": {"V": -7.09}, "in_equilibrium_with": ["O₂ gas at 1000 K and 1 bar", "solid Lu₂O₃ from the Materials Project"], "adds_to_formation_energy_eV": 5.17}, "unpaired_electrons": {"+5": 0, "+4": 1, "+3": 2, "+2": 3, "+1": 2}, "capture_of_a_carrier": {"charge_before": 3, "captures": "electron", "zero_phonon_line_eV": 2.38, "relaxation_energy_eV": 0.64, "mean_phonon_energy_meV": 71, "huang_rhys_factor": 9.0, "classical_barrier_to_nonradiative_capture_eV": 1.17, "emission_peak_if_radiative_eV": 1.74, "emission_width_at_300_K_eV": 0.54}}, "structure": {"origin_choice": 2, "cell": {"a": 7.016, "c": 6.215}, "sites": [["Lu", "4a", 0, 0.75, 0.125], ["V", "4b", 0, 0.25, 0.375], ["O", "16h", 0, 0.0631, 0.1996]], "relaxed_in": "r²SCAN", "starting_structure": "a measured one from the Crystallography Open Database"}, "ground_state": {"method": "r²SCAN", "program": "our DFT code", "energy_above_hull_meV_per_atom": 0, "magnetic_order": "none"}, "notes_on_the_results": {"notes": ["Aligned by the mean electrostatic potential, HSE06's valence-band top lies 0.68 eV below r²SCAN's, and its conduction-band bottom 0.51 eV above r²SCAN's, whose gap is 3.28 eV with the supercell's settings. Unless it is said below, a deep level stays put while those edges move, so its depth changes by that edge's shift.", "The level (+1/0) isn't given: a further electron may well be held like the one before it, but this method can't show how deeply. At a charge of −1 the electron has a wide orbital made of the band's own states, so that electron's energy is counted from the conduction-band bottom, and moves with it from r²SCAN to HSE06.", "At a charge of +3, with two unpaired electrons and 79% of the atoms' spin on one V, it has 6 O at 1.94 to 2.00 Å. At a charge of +2, with three unpaired electrons and 73% of the atoms' spin on one V, it has 6 O at 1.99 to 2.06 Å. At a charge of +4, with one unpaired electron and 81% of the atoms' spin on one V, it has 5 O at 1.65 to 1.99 Å, and one V atom has moved 1.3 Å away from it. At a charge of +1, with two unpaired electrons and 61% of the atoms' spin on one V, it has 6 O at 1.99 to 2.14 Å. At a charge of +5, it has 5 O at 1.63 to 1.98 Å, and one V atom has moved 1.3 Å away from it.", "From its element at 0 K, whatever else that would form, it costs 1.92 eV less.", "At a charge of +3 the defect can capture an electron from the conduction-band bottom, which frees 2.38 eV. The atoms then move, by 1.5 amu^½ Å in mass-weighted distance, and give 0.64 eV to phonons, so the emission peaks at 1.74 eV. Of that relaxation, 0.30 eV is the correction for the cell's size, mostly for the ions' polarisation beyond it. The motion and its forces are only those within the cell. By the forces that set off that motion, the phonons' mean energy is 71 meV, and so the Huang–Rhys factor is 9.0. That makes the band 0.50 eV wide at half its height in the cold, and 0.54 eV at 300 K. The two states' parabolas cross 1.2 eV up, which is the classical barrier to capture without light. Any error in HSE06's gap passes into these energies. Stiff modes rule the phonons' mean energy, so the Huang–Rhys factor is a lower bound. This isn't the light of a transition within V's own d or f shells, which wasn't calculated. The electron is taken from its band's edge, though by this method it first traps itself in this crystal, by 0.24 eV, which would lower the zero-phonon line by as much. In our tests in GaN, this method's emission peaks were 0.15 to 0.9 eV too low.", "Where V has a partly filled d or f shell, its levels are less sure, since r²SCAN misplaces such a shell. At a charge of +5 the correction for the cell's size is 4.4 eV. It takes the charge as a point, and hasn't been tested here at so high a charge, so what rests on that state is less sure than usual.", "These further numbers aren't settled. By r²SCAN's own states, at +5, +4, +3, +2, +1, 0 and −1, (+1/−1) lies 0.19 eV below the conduction-band bottom, and (+1/0) lies 0.26 eV inside the conduction band. A carrier in a wide orbital is counted from its band edge there, and moves with it from r²SCAN to HSE06. The energy of so spread an electron depends on the cell. At its one k-point, the perfect crystal's lowest empty level lies 0.18 eV above the conduction-band bottom.", "Whether a charge more negative than 0 is stable isn't known, since that turns on an energy that this method can't give.", "These numbers aren't settled, and are only for information. The charges that came out stable are +5, +4, +3, +2, +1 and −1. With the Fermi level at the valence-band top, the formation energy came out at 2.86 eV or less at a charge of 0 and 7.09 eV at −1. A bound isn't a run's energy, but that of the next charge with a weakly bound carrier added. Counted from the valence-band top, the runs put the level (+1/−1) at 4.29 eV.", "O₂ is taken as no richer than at 1000 K and 1 bar, and all else is at 0 K. With the Fermi level less than 2.41 eV above the valence-band top its energy is below zero, so it would form until it had pushed the Fermi level back.", "The size correction reaches 4.4 eV, so the energy at a charge of +5, +4 and +3 is less sure. Only its likeliest places were calculated, so a lower one may have been missed. Only the nearest neighbours are listed, so longer bonds may be left out. In such a compound of V, HSE06's gap may be too wide as well as too narrow, and the levels' depths err with it. The edges' error also passes into the formation energies of charged states, and of those with a shallow or localised carrier."]}, "run_times": {"this_property": ["Our DFT code, r²SCAN single point (12 atoms, 4×4×4 k-mesh): 7 s on 4 vCPUs (AMD EPYC).", "Our DFT code, HSE06 single point (12 atoms, 32 k-points): 12 s on 16 vCPUs (AMD EPYC).", "Our DFT code, r²SCAN single point with band energies (12 atoms, 5×5×5 k-mesh, bands at 4 k-points): 6 s on 4 vCPUs (AMD EPYC).", "Our DFT code, r²SCAN DFPT Γ-point phonons, permittivity and Born charges with their ground state (12 atoms, 4×4×4 k-mesh, further k-points of its own for the field's response): 11 s on 16 vCPUs (AMD EPYC).", "pydefect, finite-size charge corrections, 40 runs: 2 to 4 s each on 4 vCPUs, summing to 98 s.", "Its runs, timed or not, include those on the perfect crystal, and any on an element, but not those behind its hull of competing phases."]}}